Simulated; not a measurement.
{"formula": "C10H8Cl2N2S2Sn", "space_group": "C2/c", "property": "band gap", "method": {"name": "HSE06, without phonons or spin–orbit coupling, but for the values that name the coupling", "program": "dft", "known_error": ""}, "notes": ["HSE06's band edges were sought on its k-mesh, at points where the ground state's bands lie at or near their edges, and where its own levels pointed to a narrower gap. So a place that symmetry doesn't fix is usually taken from those bands, and is only rough.", "The change that spin–orbit coupling makes to the gap is from HSE06 made self-consistent with it.", "Coordinates of k are in the reciprocal axes of the conventional cell."], "structure": {"cell": {"a": 6.236, "b": 12.81, "c": 16.393, "beta": 100.11}, "sites": [["N", "8f", 0.052, 0.0092, 0.1613], ["H", "8f", 0.0612, 0.1983, 0.5217], ["H", "8f", 0.1388, 0.429, 0.8092], ["H", "8f", 0.1505, 0.4226, 0.5052], ["H", "8f", 0.1972, 0.3025, 0.9264], ["Sn", "4e", 0, 0.8803, 0.25], ["C", "8f", 0.0286, 0.1452, 0.4694], ["C", "8f", 0.146, 0.0092, 0.3882], ["C", "8f", 0.1739, 0.1446, 0.0825], ["C", "8f", 0.191, 0.0776, 0.4552], ["C", "8f", 0.2083, 0.0753, 0.148], ["S", "8f", 0.1745, 0.4182, 0.1409], ["Cl", "8f", 0.1919, 0.2457, 0.6806]], "relaxed_in": "r²SCAN+rVV10", "starting_structure": "a measured one from the Crystallography Open Database"}, "values": {"band_gap_eV": 3.45, "gap_type": "indirect, but nearly direct", "valence_top_at": "Γ", "conduction_bottom_at": "near k = (0.29, 0.3, −0.59)", "least_direct_gap_eV": 3.47, "least_direct_gap_at": "Γ", "band_gap_with_spin_orbit_eV": 3.46, "least_direct_gap_with_spin_orbit_eV": 3.47}, "ground_state": {"method": "r²SCAN+rVV10", "program": "dft", "energy_above_hull_meV_per_atom": 253, "band_gap_eV": 2.75, "band_gap_with_spin_orbit_eV": 2.76, "magnetic_order": "none"}, "run_times": {"this_property": ["HSE06 single point with band energies (50 atoms, 20 k-points, bands at 4 k-points): 38 s on 32 vCPUs (AMD EPYC).", "HSE06 single point with band energies (50 atoms, 9 k-points, bands at 1 k-point): 13 s on 16 vCPUs (AMD EPYC).", "HSE06+SOC single point with band energies (50 atoms, 9 k-points, bands at 1 k-point): 3.4 min on 32 vCPUs (Intel Xeon).", "Together these used 2.2 vCPU-hours."]}}